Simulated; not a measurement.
{"property": "capture of carriers at a defect's level", "host": "wurtzite GaN", "formula": "GaN", "space_group": "P6_3mc", "defect": "Be on a site of Ga next to a vacancy of Ga", "symbol": "Be_Ga–v_Ga", "level": "(-2/-3)", "series": ["Capture at the levels of Be_Ga–v_Ga in wurtzite GaN", "Capture at the (-2/-3) level of Be_Ga in wurtzite GaN, alone and with a neighbouring defect", "Capture at the (-2/-3) level of v_Ga in wurtzite GaN, alone and with a neighbouring defect"], "method": "Every value is calculated by DFT, and not measured, in our plane-wave PAW DFT code. Each is under its method's name: the screened hybrid HSE06; DD-r²SCAN, which is r²SCAN with a share of 1/ε∞ = 0.184 of unscreened exact exchange; the middle-range hybrid HISS; or plain r²SCAN, whose gap is too narrow. The cell has 156 sites, on r²SCAN's lattice, with one mean-value k-point and smooth cutoffs centred on 480 eV (HSE06 and HISS) and 510 eV (DD-r²SCAN and r²SCAN). Each charge's start came from a search of many sites, shapes and spins in r²SCAN and HSE06, on an earlier build. HSE06 relaxed those starts. To find two states that a downhill path joins, one charge's structure is then given the other charge and relaxed. Each method relaxed both states at those spins, and followed each along the line through the minima, with closed shells kept unpolarised. Lower electronic states were searched for at both minima's structures, and not at the other points. The points take a looser SCF tolerance than the default, which moved a test's energy by under 0.2 meV. Where the carrier leaves its orbital on the defect, the difference of the two curves is extended as a straight line. Levels have Kumagai and Oba's correction (Phys. Rev. B 89, 195205), and count from that method's own band edges. The ions beyond the cell are added, as a second vibration that a point charge displaces, to the relaxation energies, Huang–Rhys factors, light, barriers and cross-sections. Cross-sections follow Alkauskas, Yan and Van de Walle (Phys. Rev. B 90, 075202), on each method's anharmonic curves. All take HSE06's electron–phonon coupling with the bands within 26 meV of the edge, uncorrected for the cell's charge, and a point charge's Sommerfeld factor at HSE06's harmonic mean mass. That analysis is by our own code. There is no spin–orbit coupling, dispersion term, vibrational entropy or narrowing of the gap by vibrations.", "lab_check": {"result": "This kind missed most of the marks that were set before it was compared with measurements. Only its levels passed. The figures are HSE06's, mostly for Si, Ge and GaN, and no gate oxide or silicon nitride was checked.", "levels": "Passed in HSE06 and DD-r²SCAN, and missed in the other two. 55 of 57 were found, and missed by 0.13 eV on average (10% of the gap), and by up to 0.67. DD-r²SCAN's missed by 0.13, HISS's by 0.18 and r²SCAN's by 0.28. Differences within a host missed by 0.14 eV, which is 90% of their mean size, though those over 0.2 eV had the right sign in 93% of pairs. The only three in oxides (Ga₂O₃ and ZnO) were all about 0.4 eV too shallow (34 to 71% of their depth). HSE06's gaps of GaN and AlN are 8% too narrow, and the other hybrids' 5 to 16% too wide. Oxides' gaps may be further off.", "relaxation_energies": "Missed. 20 were too large by 0.17 eV on average (53% of the measured mean), as an offset and not a factor, and the other hybrids' were larger still. In GaN about 0.07 eV of that comes from how the measured ones are defined. Changes within a host were good to 28%, and those over 0.1 eV had the right sign in 96% of pairs. Ten phonon energies were 37% too low, largely as they leave out the ions beyond the cell.", "light": "Missed. All 16 energies were too low, by 0.45 eV on average (17%; DD-r²SCAN's missed by 12% and HISS's by 11%) and by up to 1.3 in ZnO, though changes over 0.2 eV within a host all had the right sign. Ten widths in GaN were within 11% on average, but their order was unreliable.", "cross_sections": "Missed badly. 30 of 44 got a value. The 16 that release under three times their relaxation energy were off by a median factor of 10, and by up to 10⁵. The other 14 were off by a median factor of about 6,000, and by up to 10¹⁰ or more, nearly all too low, as were all 7 at attractive centres.", "barriers": "Missed. The cross-sections' own had a value for only 11, which missed by 0.02 eV on average, or as much as their size. Of the 16 classical barriers on the curves, 8 were under 0.1 eV, and the rest were 0.12 to 2.3 eV. So a high barrier or a small cross-section here doesn't show that the real capture is slow."}, "known_error": "A random sample, of 69 levels of 25 defects, was repeated in HSE06 in a cell about twice as large, at one k-point. In gaps over 2 eV the levels moved by 0.3% of the gap on average, the relaxation energies by 1.5% of their mean and the barriers by 5% of theirs. In narrower gaps those were 1.3%, 7% and 27%, the last mostly in a few cases. Cross-sections typically moved under twofold, but at worst by over 10⁵ (in Ge). By the later, fuller set of those repeats, about one in nine distances between the minima, and one in seven Huang–Rhys factors, moved by 10% or more. Searching 26 crossings in all coordinates changed their barriers by about 20% of their mean, and lowered 5 by over 0.1 eV. In a small cell, VASP's HSE06 repeated 172 sums of the two relaxation energies to 0.3% of their mean in the wider gaps, and to 0.5% in the narrower. In one more it ended in another electronic state, and was 55% higher. A barrier that rests on an extended curve is rough. Searching 61 defects again, with three times the random moves, found a lower state at 7 of their 183 stable charges (4%).", "definitions": "Q is the mass-weighted distance along the straight line from the higher charge's minimum (x = 0) to the lower's (x = 1). A charge's relaxation energy is its energy at the other's structure above its own minimum. Its phonon energy is from the cell's curvature along Q about that minimum, and its Huang–Rhys factor counts the phonons in its relaxation. A barrier on the curves is the least classical energy at which the two states meet, with the carrier at its band's edge. Tunnelling or a crossing off the line can make a real activation energy far lower, and a repulsive centre's field adds to it. Marcus's is (released − λ)²/4λ, for the mean relaxation energy λ, where the two are within twofold. A capture is inverted if it releases more than the final charge's relaxation energy. Light's energies are vertical ones, between the level and that band's edge. They're given where they lie in the gap and both charges keep the carrier on the defect, and don't show that it glows. A width is at half height, for a Gaussian. It takes one vibration along the line for all those in the cell, and so is narrower than they would give wherever soft and stiff ones both take part. A cross-section is for direct capture by many phonons alone, into one final structure, and is the coefficient over √(3kT/m), with the density-of-states mass. It leaves out capture through excited or hydrogen-like states, other vibrations, Auger capture and light, so a real one can be far larger. The carrier is taken to be in its band, though many oxides trap holes by themselves. A host's atom between the sites, with an empty site beside it, has sometimes just swung aside by about 1 Å, with its bonds whole. A small v is a vacancy.", "notes_with_values_in_HSE06_unless_they_name_another_method": ["Some of these results are doubtful; see the notes after them."], "band_gap_eV": {"HSE06": 3.21, "DD-r²SCAN": 3.69, "HISS": 4.06, "r²SCAN": 2.36}, "level_above_valence_band_eV": {"HSE06": 2.15, "DD-r²SCAN": 2.45, "HISS": 2.6, "r²SCAN": 1.67}, "distance_between_the_minima_u½Å": {"HSE06": 1.66, "DD-r²SCAN": 1.68, "HISS": 1.72, "r²SCAN": 1.38}, "longest_move_of_an_atom_Å": {"HSE06": 0.1, "DD-r²SCAN": 0.1, "HISS": 0.11, "r²SCAN": 0.08}, "part_of_each_relaxation_energy_from_ions_beyond_the_cell_eV": 0.14, "states": [{"charge": -2, "net_spin_μB": 2, "structure_in_HSE06": "One Be lies on a 4-fold site of Ga, with 4 N at 1.76 to 1.82 Å. A 4-fold site of Ga is empty, 3.24 Å from the Be.", "relaxation_energy_eV": {"HSE06": 0.54, "DD-r²SCAN": 0.6, "HISS": 0.7, "r²SCAN": 0.35}, "phonon_energy_meV": {"HSE06": 36, "DD-r²SCAN": 37, "HISS": 39, "r²SCAN": 33}, "Huang_Rhys_factor": {"HSE06": 13.0, "DD-r²SCAN": 14.0, "HISS": 16.0, "r²SCAN": 7.7}}, {"charge": -3, "net_spin_μB": 1, "structure_in_HSE06": "One Be lies on a 4-fold site of Ga, with 4 N at 1.75 to 1.83 Å. A 4-fold site of Ga is empty, 3.24 Å from the Be.", "relaxation_energy_eV": {"HSE06": 0.64, "DD-r²SCAN": 0.67, "HISS": 0.74, "r²SCAN": 0.47}, "phonon_energy_meV": {"HSE06": 40, "DD-r²SCAN": 41, "HISS": 42, "r²SCAN": 39}, "Huang_Rhys_factor": {"HSE06": 14.0, "DD-r²SCAN": 14.0, "HISS": 16.0, "r²SCAN": 9.9}}], "electron_capture": {"reaction": "Be_Ga–v_Ga(-2) + e⁻ → Be_Ga–v_Ga(-3)", "centre": "repulsive", "energy_released_eV": {"HSE06": 1.06, "DD-r²SCAN": 1.24, "HISS": 1.46, "r²SCAN": 0.69}, "barrier_rests_on_an_extended_curve_in": "HSE06 and r²SCAN", "barrier_on_the_curves_eV": {"HSE06": 0.07, "r²SCAN": 0.03}, "Marcus's_barrier_eV": {"HSE06": 0.09, "DD-r²SCAN": 0.15, "HISS": 0.19, "r²SCAN": 0.05}, "emitted_light_eV": {"HSE06": 0.42, "DD-r²SCAN": 0.58, "HISS": 0.72, "r²SCAN": 0.23}, "its_width_at_0_K_eV": {"DD-r²SCAN": 0.43, "HISS": 0.45}, "absorbed_light_that_frees_the_carrier_eV": {"HSE06": 1.6, "DD-r²SCAN": 1.84, "HISS": 2.16, "r²SCAN": 1.04}, "direct_multiphonon_cross_section_at_300_K_cm²": {"HSE06": 9.1e-21, "DD-r²SCAN": 2.8e-21, "HISS": 8.6e-22, "r²SCAN": 2e-20}, "its_range_among_the_hybrids_in_decades": 1.0, "in_HSE06": {"coupling_eV_per_u½Å": 0.0026, "coupling_taken_at": "Be_Ga–v_Ga(-3)", "Sommerfeld_factor_at_300_K": 0.0017, "coefficient_at_300_K_cm³_per_s": 2.4e-13, "cross_section_cm²": {"150 K": 8.9e-22, "450 K": 3e-20}, "its_activation_energy_near_300_K_eV": 0.08}}, "hole_capture": {"reaction": "Be_Ga–v_Ga(-3) + h⁺ → Be_Ga–v_Ga(-2)", "centre": "attractive", "energy_released_eV": {"HSE06": 2.15, "DD-r²SCAN": 2.45, "HISS": 2.6, "r²SCAN": 1.67}, "barrier_rests_on_an_extended_curve_in": "HSE06, DD-r²SCAN and HISS", "barrier_on_the_curves_eV": {"HSE06": "1.3 to 2.0, by where the extension begins", "r²SCAN": "not found, as the level stops moving"}, "Marcus's_barrier_eV": {"HSE06": 1.04, "DD-r²SCAN": 1.3, "HISS": 1.22, "r²SCAN": 0.98}, "emitted_light_eV": {"HSE06": 1.61, "DD-r²SCAN": 1.85, "HISS": 1.9, "r²SCAN": 1.32}, "its_width_at_0_K_eV": {"HSE06": 0.34, "DD-r²SCAN": 0.38, "HISS": 0.43, "r²SCAN": 0.3}, "absorbed_light_that_frees_the_carrier_eV": {"HSE06": 2.79, "DD-r²SCAN": 3.12, "HISS": 3.33, "r²SCAN": 2.14}, "doubts_on_the_cross_section": "An attractive centre often captures much faster through its hydrogen-like states.", "direct_multiphonon_cross_section_at_300_K_cm²": {"DD-r²SCAN": "under 1e-24", "HISS": 7.3e-24}, "in_HSE06": {"coupling_eV_per_u½Å": 0.027, "coupling_taken_at": "Be_Ga–v_Ga(-2)", "Sommerfeld_factor_at_300_K": 35.0}}, "agreement_between_methods": {"the_level_lies": {"in the gap's upper half": "HSE06, DD-r²SCAN, HISS and r²SCAN"}, "the_lower_barrier_on_the_curves_is": {"the electron's": "DD-r²SCAN and HISS"}, "the_electron's_capture_is": {"inverted": "HSE06, DD-r²SCAN, HISS and r²SCAN"}, "the_hole's_capture_is": {"inverted": "HSE06, DD-r²SCAN, HISS and r²SCAN"}, "range_of_λ_among_the_hybrids_as_percent_of_its_mean": 20}, "atoms_in_HSE06": {"orbital_that_takes_the_carrier": "By Löwdin's projections at x = 0.5 and one k-point, which can make like atoms differ, it has 67% on N7 (mostly p) and 6% on N5 (mostly p), and 4% on the half of the atoms that is furthest from the defect.", "bonds_and_near_distances_that_change_most_Å_from_-2_to_-3": ["Ga2–N7 1.931 → 1.847", "Ga1–N7 1.929 → 1.849", "N7–Ga3 1.921 → 1.845", "N5–N6 3.409 → 3.479", "N1–N7 3.633 → 3.566", "N1–N5 3.518 → 3.568", "Ga2–N8 1.924 → 1.965", "Ga1–N9 1.989 → 2.028", "N10–Ga3 1.961 → 1.997"], "shortest_distances_between_a_vacancy's_neighbours_Å": ["N–N 3.41 → 3.48 (3.18 in the perfect crystal)", "N–N 3.48 → 3.48 (3.18 in the perfect crystal)", "N–N 3.50 → 3.48 (3.18 in the perfect crystal)", "N–N 3.52 → 3.57 (3.18 in the perfect crystal)", "N–N 3.63 → 3.57 (3.18 in the perfect crystal)", "N–N 3.67 → 3.71 (3.18 in the perfect crystal)"], "columns": "atom | place at x = 0, in Å from the defect's middle | move to x = 1, in Å | moments at x = 0 and 1, in μB | Bader charges likewise", "nearest_atoms": ["Be1 | -0.80 -1.41 0.01 | 0.01 0.00 -0.01 | 0.02 0.02 | 1.72 1.72", "N1 | -1.02 0.19 -0.69 | -0.01 0.00 0.00 | 0.76 0.76 | -1.32 -1.32", "N2 | -0.80 -1.37 1.82 | 0.00 0.00 0.00 | 0.00 0.00 | -1.80 -1.80", "N3 | 0.69 -2.22 -0.61 | 0.00 0.00 0.00 | 0.00 0.00 | -1.80 -1.81", "N4 | -2.30 -2.23 -0.62 | 0.00 0.00 0.00 | 0.04 0.04 | -1.78 -1.78", "N5 | 0.81 1.39 2.07 | -0.02 0.01 0.06 | 0.05 0.01 | -1.65 -1.67", "N6 | 0.81 3.37 -0.71 | -0.01 0.04 -0.01 | 0.03 0.01 | -1.66 -1.67", "N7 | 2.61 0.37 -0.74 | -0.07 0.04 0.03 | 0.75 0.01 | -1.22 -1.66", "Ga1 | 2.30 -1.38 0.02 | 0.01 0.08 -0.04 | 0.03 0.00 | 1.69 1.68", "Ga2 | 2.38 0.50 -2.65 | 0.01 -0.01 0.10 | 0.03 0.00 | 1.69 1.68", "Ga3 | 4.01 1.45 0.01 | -0.07 -0.06 -0.04 | 0.03 0.00 | 1.69 1.68", "N8 | 0.79 1.41 -3.23 | 0.01 0.00 -0.01 | 0.01 0.01 | -1.67 -1.68", "N9 | 3.96 -2.27 -0.65 | 0.01 -0.03 0.01 | 0.03 0.00 | -1.68 -1.70", "N10 | 5.59 0.50 -0.65 | 0.03 0.00 0.01 | 0.03 0.00 | -1.69 -1.70"]}, "curves_in_HSE06": {"columns": "x | Q in u½Å | the cell's energy in eV above its own minimum, of Be_Ga–v_Ga(-2) | of Be_Ga–v_Ga(-3). Brackets mark a point that the curve leaves out, as one charge's electrons are changing their state there or before it, and a dash one that wasn't obtained.", "points": ["-2.51 | -4.17 | 2.586 | –", "-1.82 | -3.02 | 1.390 | –", "-1.18 | -1.96 | 0.595 | (1.739)", "-0.57 | -0.95 | 0.141 | (1.150)", "0.00 | 0.00 | 0.000 | 0.492", "0.25 | 0.41 | 0.027 | 0.281", "0.50 | 0.83 | 0.106 | 0.127", "0.75 | 1.24 | 0.235 | 0.032", "1.00 | 1.66 | 0.399 | 0.000", "1.52 | 2.53 | (0.633) | 0.146", "2.06 | 3.41 | – | 0.609", "2.59 | 4.29 | – | 1.408", "3.14 | 5.21 | – | 2.607"]}, "host_crystal": {"primitive_cell_Å": ["3.1839 0.0000 0.0000", "-1.5920 2.7574 0.0000", "0.0000 0.0000 5.1846"], "supercell_matrix": [[3, -1, 1], [-2, -3, 2], [1, -2, -2]], "nearest_image_Å": 12.6, "means_over_directions_in_r²SCAN": {"optical_permittivity": 5.43, "static_permittivity": 9.95, "mean_longitudinal_optical_phonon_meV": 91}, "masses_of_one_band_and_valley_in_HSE06": {"electron": {"density_of_states": 0.2, "harmonic_mean": 0.2}, "hole": {"density_of_states": 1.4, "harmonic_mean": 0.51}}}, "notes_on_the_results": {"notes_with_values_in_HSE06_unless_they_name_another_method": ["In the search for starts this pair at -3 lay above its separated parts at every Fermi level, so there it isn't bound, and would last only while they can't move.", "In r²SCAN the level stops moving along the line before it reaches the valence band. An excited state, which an extended curve may follow, or other motions could still take it there, so this doesn't show that holes are captured slowly.", "In r²SCAN the carrier moves to other atoms on the way to the valence band, and the curves follow it. Its first orbital might still reach the band."]}, "run_times": ["HSE06 relaxation and search for lower electronic states in our DFT code, 3 runs (155 atoms): 24 to 30 s each on one H100.", "HSE06 in our DFT code: both charges' relaxations, the points of both curves, and the searches for lower electronic states (155 atoms): 263 s on one H100.", "HSE06 relaxation of the perfect supercell, and band edges in the primitive cell, in our DFT code (156 atoms): 19 s on one H200.", "HSE06 electron–phonon couplings with the band edges in our DFT code (155 atoms): 158 s on one H100.", "DD-r²SCAN in our DFT code: both charges' relaxations, the points of both curves, and the searches for lower electronic states (155 atoms): 225 s on one H100.", "DD-r²SCAN relaxation of the perfect supercell, and band edges in the primitive cell, in our DFT code (156 atoms): 17 s on one H200.", "HISS in our DFT code: both charges' relaxations, the points of both curves, and the searches for lower electronic states (155 atoms): 239 s on one H100.", "HISS relaxation of the perfect supercell, and band edges in the primitive cell, in our DFT code (156 atoms): 28 s on one H200.", "r²SCAN in our DFT code: both charges' relaxations, the points of both curves, and the searches for lower electronic states (155 atoms): 1,015 s on 32 vCPUs (AMD EPYC 9755).", "r²SCAN relaxation of the perfect supercell, and band edges in the primitive cell, in our DFT code (156 atoms): 12 s on one H200."]}